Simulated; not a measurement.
{"formula": "SrCaPt4", "space_group": "F-43m", "property": "relaxed structure and formation energy", "method": {"name": "r²SCAN", "program": "our DFT code", "known_error": "On alloys and other crystals with few anions or none in our tests, it missed measured formation enthalpies by 0.05 eV per atom and volumes by 1.5% on average. Its competing phases and elements may have used any of our builds. Put on one zero, their energies agreed within 0.13 meV per atom in nine of ten, but about one magnetic run in fifty ended in another state."}, "notes": ["A learned potential took the relaxation's first steps, and DFT finished it. No distortion of lower symmetry was looked for, except any that an order of spins or orbitals brings, so the crystal may be unstable against one.", "The values with spin–orbit coupling rest on a further run, with no atom moved. All the others leave it out. In our tests on six compounds, our DFT code and VASP differed by 0.01 eV per atom on average in the coupling's effect on the formation energy.", "The hull is built from a list of measured and predicted phases of these elements, in the same method. Most of those were relaxed by a learned potential and then loosely by DFT, which in a few left the potential's cell as it was.", "In our tests the cohesive energies of 22 transition metals missed by 0.4 eV per atom on average, and a compound carries its elements' errors in proportion.", "The states at the Fermi level are averaged over about 0.1 eV.", "The formation energy is relative to fcc Sr (ferromagnetic in r²SCAN, unlike the real metal; the moments lower that metal by about 8 meV per Sr atom), fcc Ca and fcc Pt.", "Our list of phases has no other structure of this formula, so none was compared."], "structure": {"cell": {"a": 7.739}, "sites": [["Sr", "4a", 0, 0, 0], ["Ca", "4c", 0.25, 0.25, 0.25], ["Pt", "16e", 0.6248, 0.6248, 0.6248]], "relaxed_in": "r²SCAN", "before_relaxation": {"source": "a calculated one from the Alexandria database", "space_group": "F-43m", "cell": {"a": 7.799}, "sites": [["Sr", "4a", 0, 0, 0], ["Ca", "4c", 0.25, 0.25, 0.25], ["Pt", "16e", 0.6248, 0.6248, 0.6248]]}}, "values": {"formation_energy_eV_per_atom": -0.976, "energy_above_hull_meV_per_atom": 9, "cohesive_energy_eV_per_atom": 5.41, "band_gap_eV": 0.0, "states_at_fermi_level_per_eV_per_atom": 0.69, "unenhanced_sommerfeld_coefficient_mJ_per_K2_per_mol_of_atoms": 1.62, "density_g_per_cm3": 13.01, "volume_Å3_per_atom": 19.31, "magnetic_order": "none", "formation_energy_with_spin_orbit_eV_per_atom": -0.947, "band_gap_with_spin_orbit_eV": 0.0, "states_at_fermi_level_with_spin_orbit_per_eV_per_atom": 0.7, "dimensions_of_bonding": 3, "is_polar": false, "nearest_neighbours_Å": {"Pt–Pt": 2.73, "Ca–Pt": 3.21, "Sr–Pt": 3.21}, "neighbours": {"Sr": "12 Pt at 3.21 Å and 4 Ca at 3.35 Å", "Ca": "12 Pt at 3.21 Å and 4 Sr at 3.35 Å", "Pt": "6 Pt (3 at 2.73 and 3 at 2.74 Å), 3 Ca at 3.21 Å and 3 Sr at 3.21 Å [icosahedron]"}, "lowest_mixture_of_other_formulas": [{"formula": "CaPt2", "space_group": "Fd-3m", "share_of_atoms": 0.5, "formation_energy_eV_per_atom": -1.024, "structure_is_from": "the Materials Project"}, {"formula": "SrPt2", "space_group": "Fd-3m", "share_of_atoms": 0.5, "formation_energy_eV_per_atom": -0.946, "structure_is_from": "the Materials Project"}], "energy_above_that_mixture_meV_per_atom": 9}, "notes_on_the_results": {"notes": ["The relaxed crystal is itself among the listed phases, one from Alexandria.", "No lower state came from starting with parallel or opposed spins."]}, "run_times": {"relaxation_and_ground_state": ["The learned potential PET-MAD, first guess at the structure, which DFT may not use (6 atoms): 11 s on 4 vCPUs (Intel Xeon).", "Our DFT code, r²SCAN single point, 11 runs: from 4 s (6 atoms, 7×7×7 k-mesh, light settings) to 25 s (12 atoms, 216 k-points, spin-polarised, light settings) on 4 vCPUs (AMD EPYC), summing to 2.0 min.", "Our DFT code, r²SCAN single point, 2 runs (12 atoms, spin-polarised, light settings): 10 s (256 k-points) and 12 s (216 k-points) on 16 vCPUs (AMD EPYC).", "Our DFT code, r²SCAN relaxation (6 atoms, 7×7×7 k-mesh, 5 steps): 7 s on 4 vCPUs (AMD EPYC).", "Our DFT code, r²SCAN single point with band energies (6 atoms, 7×7×7 k-mesh, bands at 72 k-points): 14 s on 4 vCPUs (AMD EPYC).", "Our DFT code, r²SCAN single point with density of states (6 atoms, 6×6×6 k-mesh, 12×12×12 k-mesh for the density of states): 12 s on 4 vCPUs (AMD EPYC).", "Our DFT code, r²SCAN+SOC single point with density of states (6 atoms, 6×6×6 k-mesh, 12×12×12 k-mesh for the density of states): 15 s on 16 vCPUs (AMD EPYC).", "Together these used 21 vCPU-minutes."]}}